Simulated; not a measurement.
{"formula": "LaYZn2As2O2", "space_group": "P4mm", "property": "point defect", "of": {"defect": "Zn vacancy"}, "method": {"name": "r²SCAN supercell at one k-point, searched from several starting structures in PBEsol, corrected for its size, and set against HSE06's band edges", "program": "VASP 6.6.1, with our DFT code for the band edges and the permittivity, and pydefect 0.10.1 for the correction"}, "notes": ["Charges from +2 to −2 were calculated, in a supercell of 64 atoms whose images lie 11.4 Å apart. There, at one mean-value k-point, away from Γ, VASP relaxed 24 defect structures with PBEsol, and then, with r²SCAN, the best at each charge that the defect held. A relaxation stops, often at its first step in the second functional, once it is predicted to gain under 4 meV more in the first or 8 meV in the second, and that gain is counted. One that runs out of steps may have up to 50 meV left. The size correction (after Kumagai and Oba) uses a static permittivity of 19 to 28 by axis.", "At a charge of 0 or above, the vacancy's holes can bond the anions around it in many ways. So further starting structures brought those anions together, or moved one towards the empty site. The most promising new structures, if any, were also relaxed in r²SCAN, and count where it finds them clearly lower. A still lower one isn't ruled out.", "The remaining notes are on the crystal's structure and ground state.", "The gap in r²SCAN is typically 20 to 30% too narrow, by our tests."], "caution": "Some of these results are doubtful; see the notes after them.", "values": {"host_band_gap_eV": 1.57, "stable_charges": [0, -2], "further_charges_may_be_stable": true, "transition_levels": [{"charges": "0/-2", "above_valence_band_eV": 0.14, "below_conduction_band_eV": 1.43}], "formation_energy_with_fermi_level_at_valence_band_top_eV": {"+2": 1.98, "+1": 1.55, "0": 1.39, "-2": 1.68}, "formation_energy_with_fermi_level_in_mid_gap_eV": 0.1, "growth_for_these_energies": {"favours_the_defect": "most", "chemical_potentials_from_elements_at_0_K_eV": {"Zn": -0.39}, "in_equilibrium_with": ["the phases into which the crystal would decompose, in its place", "solid YZnAsO from the Materials Project", "solid YAs from the Materials Project", "solid ZnAs₂ from the Materials Project", "solid Y₂O₃ from the Materials Project"]}, "opposite_growth": {"chemical_potentials_from_elements_at_0_K_eV": {"Zn": 0.0}, "in_equilibrium_with": ["the phases into which the crystal would decompose, in its place", "elemental Zn"], "adds_to_formation_energy_eV": 0.39}}, "structure": {"cell": {"a": 4.014, "c": 9.005}, "sites": [["La", "1a", 0, 0, 0], ["Y", "1b", 0.5, 0.5, 0.2555], ["Zn", "2c", 0.5, 0, 0.6294], ["As", "1a", 0, 0, 0.456], ["As", "1b", 0.5, 0.5, 0.8042], ["O", "2c", 0.5, 0, 0.1415]], "relaxed_in": "r²SCAN", "starting_structure": "a calculated one from the Open Quantum Materials Database"}, "ground_state": {"method": "r²SCAN", "program": "our DFT code", "energy_above_hull_meV_per_atom": 10, "magnetic_order": "none"}, "notes_on_the_results": {"notes": ["Aligned by the mean electrostatic potential, HSE06's valence-band top lies 0.22 eV below r²SCAN's, and its conduction-band bottom 0.21 eV above r²SCAN's, whose gap is 1.14 eV with the supercell's settings. Unless it is said below, a deep level stays put while those edges move, so its depth changes by that edge's shift.", "The level (0/−2) takes more than one electron at once, but there the charge −1 lies 0.09 eV higher by a hydrogen-like estimate, so near that a negative U isn't shown. No positive state was found to be stable in the gap (though the crossing (+1/0) lies only 0.16 eV inside the valence band).", "At a charge of −2, its 4 nearest As (at first 2.55 Å away) move about 0.05 Å outwards, and its 4 nearest Zn (at first 2.84 Å away) move about 0.2 Å inwards. At a charge of 0, its 4 nearest As (at first 2.55 Å away) move by up to 0.1 Å outwards and 0.6 Å inwards, and its 4 nearest Zn (at first 2.84 Å away) move about 0.2 Å inwards, and two As have formed a bond of 2.75 Å.", "These energies put the crystal 10 meV per atom above its competing phases of other formulas, which is within the functional's error, so it is taken as level with them, which narrows the chemical potentials' range or fixes them.", "O₂ is taken as no richer than at 1000 K and 1 bar, and all else is at 0 K. With the Fermi level less than 0.73 eV below the conduction-band bottom its energy is below zero, so it would form until it had pushed the Fermi level back.", "At a charge of +2 and +1, where it isn't stable, the last carriers may be the band's own, which only so small a cell holds near the defect."], "on_the_method": {"known_error": "This sort of defect wasn't checked systematically, but donors' levels deeper than 0.1 eV were 0.4 eV from measured ones on average, and anion vacancies' 0.6 eV; formation energies were 0.5 eV off for Schottky and Frenkel pairs, nearly all in halides, and a like calculation of neutral oxygen vacancies was 0.8 eV off."}}, "run_times": {"this_property": ["Our DFT code, r²SCAN single point (8 atoms, 64 k-points): 22 s on 4 vCPUs (Intel Xeon).", "Our DFT code, HSE06 single point with band energies (8 atoms, 147 k-points, bands at 1 k-point): 1.8 min on 16 vCPUs (Intel Xeon).", "Our DFT code, r²SCAN single point with band energies (8 atoms, 128 k-points, bands at 4 k-points): 14 s on 4 vCPUs (Intel Xeon).", "Our DFT code, r²SCAN DFPT Γ-point phonons, permittivity and Born charges with their ground state (8 atoms, 144 k-points, 486-point k-mesh for the density and further k-points of its own for the field's response): 90 s on 16 vCPUs (Intel Xeon).", "pydefect, finite-size charge corrections, 21 runs: 1 to 4 s each on 4 vCPUs, summing to 35 s.", "Its runs, timed or not, include those on the perfect crystal, and any on an element, but not those behind its hull of competing phases."]}}